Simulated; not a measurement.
{"formula": "SrAgIrF6", "space_group": "P-31c", "property": "electric field gradients and quadrupole couplings", "method": {"name": "r²SCAN", "program": "dft", "known_error": "These runs use's own PAW data, which differ from the ground state's."}, "notes": ["The gradients are for atoms at rest. Vzz is the tensor's principal value of largest size. A coupling is the size of eQVzz/h, for the isotope's tabulated quadrupole moment Q (Stone, IAEA, INDC(NDS)-0833, 2021).", "Spin–orbit coupling is left out, which can move the gradients at and beside Ir. In our tests it moved some heavy elements' by next to nothing, and Bi's in Bi₂Se₃ by over half.", "The remaining notes are on the crystal's structure and ground state.", "r²SCAN puts Cu's and Ag's filled d levels too high, so such a compound's gap is typically 1 to 2 eV too narrow, and can close.", "With spin–orbit coupling a gap in r²SCAN is usually too narrow, so it needn't be nearer the real one than the gap without."], "caution": "The crystal's structure or ground state is in some doubt; see the notes after the results.", "values": {"sites": {"Ag": {"Vzz_1e21_V_per_m2": 8.43, "asymmetry": 0.0}, "Sr": {"Vzz_1e21_V_per_m2": 8.55, "asymmetry": 0.0, "isotope": "87Sr", "quadrupole_coupling_size_MHz": 63.1, "highest_NQR_line_MHz": 10.5}, "Ir": {"Vzz_1e21_V_per_m2": -6.85, "asymmetry": 0.0, "Vzz_axis": "along c", "isotope": "191Ir", "quadrupole_coupling_size_MHz": 135, "highest_NQR_line_MHz": 67.5}, "F": {"Vzz_1e21_V_per_m2": 15.1, "asymmetry": 0.22}}}, "structure": {"cell": {"a": 6.322, "c": 7.324}, "sites": [["Ag", "2b", 0, 0, 0], ["Sr", "2c", "1/3", "2/3", 0.25], ["Ir", "2d", "2/3", "1/3", 0.25], ["F", "12i", 0.0542, 0.3839, 0.6206]], "relaxed_in": "r²SCAN", "starting_structure": "a calculated one from the Alexandria database"}, "ground_state": {"method": "r²SCAN", "program": "dft", "energy_above_hull_meV_per_atom": 76, "magnetic_order": "none"}, "notes_on_the_results": {"notes": ["By Löwdin's projections in the DFT code, Ir's d orbitals hold 7.15 electrons, and dxy + dx²−y² − (dxz + dyz)/2 − dz² is −0.41, with z along the axis of Vzz. These counts move charge from anions to cations, so they compare only between sites with like neighbours, and to about 0.03 electron. A positive imbalance makes Vzz more positive, but uneven p orbitals, which aren't counted, often outweigh it.", "The gradient at Ir is less sure than the known error says.", "The remaining notes are on the crystal's structure and ground state.", "The crystal's relaxation moved far from the starting structure."]}, "run_times": {"this_property": ["r²SCAN single point with electric field gradients (18 atoms, 180 k-points): 30 s on 4 vCPUs (Intel Xeon).", "r²SCAN single point (18 atoms, 180 k-points): 22 s on 4 vCPUs (AMD EPYC).", "Together these used 3.5 vCPU-minutes."]}}